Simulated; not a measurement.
{"formula": "Hf5TiN6", "space_group": "C2/m", "property": "surface energy and work function", "of": {"face": "(1 3 1)", "termination": "Hf5TiN6, with Hf5TiN6 at 2.24 Å beneath it as cut"}, "method": {"name": "r²SCAN on a slab", "program": "dft", "known_error": "In our r²SCAN tests, work functions were 0.2 eV too low on average and up to 0.7 (37 faces of 16 crystals), and five elements' mean surface energies within 21% of measurement; compounds' are untested."}, "notes": ["The surface stress is rough: in our test on one face of a metal, it went from 0.8 to 1.9 N/m with the mesh and the thickness.", "The cut breaks 26.5 Hf–Hf (3.12 to 3.20 Å), 16.6 Hf–N (2.23 to 2.27 Å), 13.2 Hf–Ti (3.16 to 3.18 Å) and 3.3 Ti–N (2.24 Å) bonds per nm², for the two new faces together.", "The slab is bare and stoichiometric. A learned potential (PET-OMat) chose its cut and starting positions, from which r²SCAN relaxed it. A reconstruction may have been missed, and no other thickness was tried.", "The values leave out spin–orbit coupling."], "structure": {"cell": {"a": 5.496, "b": 9.52, "c": 5.494, "beta": 109.43}, "sites": [["Hf", "2a", 0, 0, 0], ["Hf", "4g", 0, 0.336, 0], ["Hf", "4h", 0, 0.1658, 0.5], ["Ti", "2d", 0, 0.5, 0.5], ["N", "4i", 0.2505, 0, 0.7484], ["N", "8j", 0.2488, 0.3336, 0.7483]], "relaxed_in": "r²SCAN", "starting_structure": "a calculated one from the Alexandria database", "slab": {"atoms": 60, "thickness_A": 11.2, "surface_cell": {"a": 7.1, "b": 8.97, "gamma": 71.6}}}, "values": {"surface_energy_J_per_m2": 1.62, "work_function_eV": 2.17, "tensile_surface_stress_averaged_over_directions_N_per_m": 4.5, "outer_atoms_move_out_from_slab_middle_A": {"Hf": -0.1, "N": 0.07, "Ti": -0.21}}, "ground_state": {"method": "r²SCAN", "program": "dft", "energy_above_hull_meV_per_atom": 40, "magnetic_order": "none"}, "run_times": {"this_property": ["The learned potential PET-OMat, first guess at the structure, which DFT may not use (12 atoms): 9 s on 4 vCPUs (Intel Xeon).", "The learned potential PET-OMat, screening and relaxations of candidate slabs, 3 runs (at most 112 atoms): from 24 s (1 face) to 4.5 min (17 faces) on 16 vCPUs, summing to 5.8 min.", "r²SCAN relaxation in a fixed cell, 3 runs (cell with vacuum): from 97 s (48 atoms, 28 k-points, 6 steps) to 2.0 min (60 atoms, 24 k-points, 6 steps) on 16 vCPUs, summing to 5.5 min.", "r²SCAN relaxation in a fixed cell (60 atoms, 30 k-points, cell with vacuum, 6 steps): 7 s on one H100 GPU.", "r²SCAN single point, 5 runs: from 74 s (12 atoms, 1,566 k-points) to 2.0 min (24 atoms, 780 k-points) on 16 vCPUs (AMD EPYC), summing to 8.1 min.", "r²SCAN single point, 2 runs: 4 s (12 atoms, 1,624 k-points) and 7 s (60 atoms, 56 k-points, cell with vacuum) on one H100 GPU.", "Together these used 5.2 vCPU-hours and 18 s of an H100.", "These runs were for 4 cuts of its faces together."]}}